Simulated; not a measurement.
{"formula": "BaMoO4", "space_group": "I4_1/a", "property": "the elastic constants, and the bulk, shear and Young's moduli", "method": {"name": "small strains, starting from the crystal as relaxed in SCAN", "program": "VASP 6.6.1", "run_in": "SCAN", "as_run": ["VASP strained the relaxed crystal, in SCAN."], "in_general": "The cell is strained slightly along each independent direction, its atoms are relaxed, and the elastic constants are read from the stresses, in the ground state's own method and magnetic order. The moduli are Hill's means for a dense polycrystal at 0 K. They say how a perfect crystal gives at first, and nothing of when it yields or breaks. Our DFT code, VASP or ABINIT gives the forces and stresses, and our own scripts fit the constants to them. Outside our DFT code they also relax the atoms, and they correct VASP's stress for its cutoff."}, "notes": ["VASP strained the relaxed crystal, in SCAN."], "caution": "Some of these results are doubtful; see the notes after them.", "values": {"bulk_modulus_in_GPa": null, "shear_modulus_in_GPa": null, "Young's_modulus_in_GPa": null}, "structure": {"origin_choice": 2, "cell": {"a": 5.608, "c": 12.67}, "sites": [["Ba", "4a", 0, 0.25, 0.125], ["Mo", "4b", 0, 0.25, 0.625], ["O", "16f", 0.1232, 0.0193, 0.7032]], "relaxed_in": "SCAN", "starting_structure": "a measured one from the Crystallography Open Database"}, "notes_on_the_results": {"notes": ["Stiffness: no reliable result. Two cells with opposite strains lie on average 0.05 meV per atom lower than they would if their stress were linear in the strain, so the stresses give no reliable elastic constants. That happens where the atoms are about to shift off their places, and any strain of that kind tips them.", "A linear fit to the stresses all the same gives, in GPa, C₁₁ = 102, C₁₂ = 58.2, C₁₃ = 51.8, C₃₃ = 94.7, C₄₄ = 28.2, C₆₆ = 39.4, C₁₆ = −14.3 (atoms relaxed under strains of about 1%, x along a and y in the plane of a and b). Hill's mean of those gives a bulk modulus of 69.0 GPa and a shear modulus of 26.3 GPa. These numbers may be far off, and don't count as results."]}, "run_times": {"this_calculation": ["The learned potential PET-OMat, finite-difference Hessian to precondition DFT's relaxation, 5 runs (12 atoms): 10 to 12 s each on 4 vCPUs, summing to 57 s.", "VASP, SCAN relaxation in a fixed cell for the elastic constants, 5 runs (12 atoms, 5×5×5 k-mesh): from 2.6 min (3 steps) to 20 min (11 steps) on 16 vCPUs, summing to 53 min.", "Together these used 14 vCPU-hours."]}}